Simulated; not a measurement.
{"formula": "La4Ag3", "space_group": "I4/mmm", "property": "magnetic moments under pressure", "method": {"name": "r²SCAN, from cells of slightly less and more volume with the shape and atoms relaxed, at 0 K", "program": "dft", "known_error": "In our tests of r²SCAN on three strongly magnetic metals, the net moment's fall with pressure was within 12% of the measured one in two of them, but three times too small in YFe₂, and in 29 crystals whose d ln m/d ln V was 1 or more, another meta-GGA found no magnetic order in half, and typically differed by a factor of two in the rest."}, "notes": ["The remaining notes are on the crystal's structure and ground state.", "r²SCAN can give a metal moments that are too large, or that the real one lacks, and can choose the wrong order."], "caution": "Some of these results are doubtful; see the notes after them.", "values": {"log_moment_slope_with_log_volume": null, "hydrostatic_bulk_modulus_GPa": 38.4}, "structure": {"cell": {"a": 3.853, "c": 27.975}, "sites": [["La", "4e", 0, 0, 0.1624], ["La", "4e", 0, 0, 0.4333], ["Ag", "2a", 0, 0, 0], ["Ag", "4e", 0, 0, 0.2754]], "relaxed_in": "r²SCAN", "starting_structure": "a calculated one from the Alexandria database"}, "ground_state": {"method": "r²SCAN", "program": "dft", "energy_above_hull_meV_per_atom": 62, "magnetic_order": "ferromagnetic"}, "notes_on_the_results": {"notes": ["With 2% less and more volume (steps of 0.02 in ln V), and the shape and atoms relaxed, in the same magnetic order, the pressure changes by +0.78 and −0.76 GPa, which is a bulk modulus of 38.4 GPa. Each 1% of volume changes a by 0.33% and c by 0.33%.", "The integral of the spin density's size, which is 0.41 μB per atom, changes by −2.29% when squeezed and by +1.37% when stretched. Those make no single slope, as where the spin state changes. The squeezed side alone gives a d ln m/d ln V of 1.14 and the stretched side 0.68, and neither counts as a result."]}, "run_times": {"this_property": ["r²SCAN relaxation in a fixed cell, 7 runs (7 atoms, 484 k-points, spin-polarised): from 14 s to 55 s (both of those: 3 steps) on 16 vCPUs, summing to 3.4 min."]}}